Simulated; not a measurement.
{"formula": "Cs3AuF8", "space_group": "P6_3mc", "property": "magnetic ground state among collinear orders", "method": {"name": "r²SCAN", "program": "dft", "known_error": "On insulators without a U in our tests, it told rightly whether a magnet has a net moment or is an antiferromagnet in 124 of 135, missed measured ordered moments by 0.4 μB on average, and gave an order to 9 of 22 that really have none. Its competing phases and elements may have used any of our builds. Put on one zero, their energies agreed within 0.13 meV per atom in nine of ten, but about one magnetic run in fifty ended in another state."}, "notes": ["The values leave out spin–orbit coupling."], "caution": "Some of these results are doubtful; see the notes after them.", "structure": {"cell": {"a": 8.756, "c": 7.682}, "sites": [["Cs", "6c", 0.1564, 0.8436, 0], ["Au", "2b", "1/3", "2/3", 0.4737], ["F", "2a", 0, 0, 0.2532], ["F", "2b", "1/3", "2/3", 0.9718], ["F", "6c", 0.2279, 0.7721, 0.611], ["F", "6c", 0.4383, 0.5617, 0.335]], "relaxed_in": "r²SCAN", "starting_structure": "a calculated one from the Alexandria database"}, "values": {"magnetic_order": "none", "kind_of_order_is_decided_in_this_method": true, "net_moment_μB_per_formula_unit": 0.0}, "ground_state": {"method": "r²SCAN", "program": "dft", "energy_above_hull_meV_per_atom": 26}, "notes_on_the_results": {"notes": ["No moments survive from a start with parallel spins.", "In r²SCAN, a gap as narrow as this crystal's is often half the real one, or less."]}}